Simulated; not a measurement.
{"formula": "Na2Tl2B10O17", "space_group": "C2/c", "property": "phonon spectrum", "method": {"name": "harmonic phonons by finite displacements in r²SCAN", "program": "The DFT code for the forces and phonopy 4.13 for the interpolation, with our own scripts for the force constants and sums", "known_error": "In our tests of r²SCAN on insulators without moments, the highest optical frequency at Γ, without any longitudinal shift, was typically 1.3% from the measured one (91 crystals) and the entropy at 298 K 1.2% (62), with nine in ten within about 6 and 4%, but one soft polar mode was 30% too low."}, "notes": ["The force constants are from frozen waves at 6 distinct wavevectors, on a superlattice that is at least 12 Å across.", "The LO–TO splitting is from Born charges and ε∞ found by perturbation theory with r²SCAN.", "The optical frequencies at Γ are without the shift of the longitudinal modes.", "The sums over the modes are given whether or not the crystal survives to each temperature, and leave out anharmonicity and thermal expansion.", "An instability between the calculated wavevectors could be missed, as could a weak one to a uniform strain.", "The Debye temperature is that of a Debye spectrum with the same mean frequency, and can lie far from the usual one, which rests on the sound waves.", "The dispersion's lines are in the reciprocal axes of the conventional cell, and run from Γ up to the wave that doubles the primitive cell. A point with * is interpolated, which is least sure for the lowest branches, and can make a real mode imaginary. At ζ = 0 the longitudinal modes have their shift for that direction. Only the lowest and the highest modes are listed, and … stands for the rest.", "Wavevectors q are in the reciprocal axes of the conventional cell.", "The vibrations are calculated without spin–orbit coupling, which can shift them with such heavy atoms.", "The remaining notes are on the crystal's structure and ground state.", "The gap in r²SCAN is typically 20 to 30% too narrow, by our tests.", "With spin–orbit coupling a gap in r²SCAN is usually too narrow, so it needn't be nearer the real one than the gap without."], "caution": "The crystal's structure or ground state is in some doubt; see the notes after the results.", "structure": {"cell": {"a": 21.852, "b": 6.469, "c": 10.936, "beta": 105.78}, "sites": [["Na", "8f", 0.2335, 0.0451, 0.1851], ["Tl", "8f", 0.0711, 0.1885, 0.0779], ["B", "8f", 0.0553, 0.3146, 0.7365], ["B", "8f", 0.1443, 0.3308, 0.6389], ["B", "8f", 0.1547, 0.1322, 0.8449], ["B", "8f", 0.1648, 0.2313, 0.4315], ["B", "8f", 0.1832, 0.4175, 0.0044], ["O", "4e", 0, 0.5991, 0.25], ["O", "8f", 0.0795, 0.3866, 0.6427], ["O", "8f", 0.0851, 0.1656, 0.8198], ["O", "8f", 0.1404, 0.1891, 0.5302], ["O", "8f", 0.1688, 0.0906, 0.3421], ["O", "8f", 0.1753, 0.4709, 0.1197], ["O", "8f", 0.1808, 0.2314, 0.7526], ["O", "8f", 0.1834, 0.213, 0.9758], ["O", "8f", 0.1872, 0.43, 0.4177]], "relaxed_in": "r²SCAN", "starting_structure": "a measured one from the Crystallography Open Database"}, "values": {"has_imaginary_modes": false, "highest_frequency_cm-1": 1509, "optical_frequencies_at_gamma_cm-1": [23, 26, 28, 29, 30, 32, 34, 36, 42, 50, 54, 56, 58, 67, 67, 68, 79, 82, 86, 97, 105, 110, 117, 120, 124, 128, 133, 138, 144, 145, 146, 155, 155, 164, 165, 167, 169, 170, 172, 184, 189, 197, 205, 209, 215, 223, 234, 244, 248, 270, 278, 279, 284, 289, 289, 309, 310, 319, 334, 335, 340, 342, 361, 368, 377, 388, 391, 399, 402, 404, 408, 434, 443, 450, 450, 454, 457, 458, 461, 468, 479, 507, 512, 520, 520, 554, 559, 588, 597, 600, 601, 614, 616, 623, 628, 654, 656, 656, 670, 671, 672, 672, 676, 678, 679, 682, 686, 696, 699, 715, 716, 720, 725, 733, 734, 743, 745, 747, 752, 766, 773, 784, 815, 827, 841, 847, 870, 871, 875, 877, 894, 895, 901, 909, 920, 922, 922, 933, 938, 943, 974, 988, 997, 1035, 1036, 1039, 1054, 1074, 1075, 1076, 1081, 1090, 1093, 1097, 1112, 1115, 1130, 1132, 1142, 1260, 1261, 1263, 1265, 1332, 1342, 1353, 1353, 1358, 1362, 1365, 1365, 1370, 1380, 1381, 1383, 1395, 1397, 1415, 1417, 1464, 1469, 1478, 1490], "highest_longitudinal_frequency_at_gamma_cm-1": 1498, "frequencies_at_zone_boundary_cm-1": {"q = (1, 0, 0)": [16, 18, 20, 23, 25, 30, 31, 31, 32, 38, 38, 46, 48, 48, 56, 63, 67, 78, 80, 88, 89, 89, 102, 103, 108, 118, 118, 122, 124, 134, 139, 143, 152, 152, 153, 155, 159, 164, 166, 168, 171, 176, 184, 184, 187, 205, 208, 214, 225, 234, 244, 262, 272, 278, 278, 284, 288, 289, 306, 310, 319, 333, 336, 339, 344, 358, 372, 378, 388, 393, 393, 396, 410, 410, 435, 443, 450, 451, 454, 456, 458, 464, 466, 480, 509, 511, 516, 523, 557, 558, 590, 597, 598, 600, 614, 616, 625, 628, 655, 656, 657, 670, 670, 671, 674, 675, 680, 680, 682, 685, 693, 699, 712, 721, 725, 726, 732, 735, 746, 747, 747, 753, 768, 770, 784, 819, 823, 847, 852, 865, 872, 874, 879, 890, 898, 901, 910, 919, 920, 924, 936, 939, 940, 994, 995, 1000, 1035, 1036, 1041, 1060, 1067, 1074, 1076, 1079, 1091, 1095, 1110, 1119, 1123, 1126, 1140, 1149, 1261, 1262, 1263, 1265, 1337, 1338, 1348, 1356, 1357, 1365, 1371, 1371, 1375, 1380, 1380, 1381, 1396, 1414, 1414, 1417, 1463, 1464, 1472, 1509], "q = (1/2, 1/2, 0)": [22, 27, 28, 28, 29, 32, 36, 38, 45, 46, 50, 53, 53, 56, 61, 62, 70, 83, 91, 92, 100, 102, 107, 107, 115, 117, 124, 125, 133, 134, 142, 143, 152, 155, 156, 160, 164, 167, 170, 171, 179, 179, 191, 205, 213, 214, 218, 221, 230, 230, 244, 247, 256, 269, 277, 283, 302, 302, 305, 311, 319, 331, 339, 341, 346, 357, 370, 381, 382, 384, 399, 404, 408, 413, 429, 442, 447, 454, 458, 468, 472, 474, 474, 475, 500, 501, 528, 529, 535, 537, 547, 572, 573, 593, 600, 601, 606, 614, 647, 652, 653, 660, 670, 672, 677, 679, 680, 685, 691, 696, 703, 704, 716, 719, 731, 732, 735, 742, 745, 746, 748, 751, 766, 769, 771, 775, 825, 831, 847, 873, 886, 897, 902, 903, 911, 913, 915, 921, 940, 940, 943, 960, 969, 999, 1009, 1015, 1044, 1045, 1048, 1050, 1059, 1060, 1068, 1072, 1072, 1074, 1082, 1086, 1122, 1124, 1128, 1133, 1276, 1278, 1294, 1297, 1333, 1338, 1349, 1353, 1355, 1367, 1369, 1370, 1380, 1388, 1396, 1397, 1428, 1431, 1435, 1436, 1447, 1449, 1465, 1468], "q = (0, 0, 1/2)": [23, 23, 26, 26, 28, 28, 31, 31, 38, 38, 47, 47, 58, 58, 64, 64, 75, 75, 84, 84, 88, 88, 111, 111, 116, 116, 118, 118, 130, 130, 135, 135, 146, 146, 156, 156, 162, 162, 170, 170, 173, 173, 180, 180, 198, 198, 214, 214, 230, 230, 242, 242, 271, 271, 283, 283, 295, 295, 301, 301, 327, 327, 335, 335, 354, 354, 371, 371, 389, 389, 400, 400, 408, 408, 437, 437, 451, 451, 454, 454, 465, 465, 475, 475, 511, 511, 531, 531, 538, 538, 594, 594, 602, 602, 619, 619, 630, 630, 650, 650, 658, 658, 673, 673, 676, 676, 678, 678, 686, 686, 709, 709, 716, 716, 733, 733, 734, 734, 736, 736, 745, 745, 769, 769, 782, 782, 841, 841, 872, 872, 877, 877, 888, 888, 904, 904, 906, 906, 920, 920, 942, 942, 966, 966, 981, 981, 1051, 1051, 1058, 1058, 1073, 1073, 1079, 1079, 1095, 1095, 1110, 1110, 1123, 1123, 1136, 1136, 1262, 1262, 1264, 1264, 1347, 1347, 1354, 1354, 1362, 1362, 1364, 1364, 1378, 1378, 1388, 1388, 1414, 1414, 1418, 1418, 1469, 1469, 1488, 1488], "q = (1/2, 1/2, 1/2)": [23, 24, 27, 27, 29, 30, 38, 40, 44, 48, 50, 50, 54, 55, 60, 68, 71, 75, 86, 87, 88, 94, 99, 104, 112, 115, 124, 128, 133, 133, 142, 148, 152, 154, 155, 159, 159, 162, 170, 171, 172, 173, 183, 194, 217, 220, 226, 227, 236, 238, 247, 249, 281, 282, 283, 287, 298, 299, 305, 306, 323, 324, 333, 334, 351, 352, 374, 377, 387, 388, 394, 399, 410, 414, 432, 436, 447, 453, 462, 466, 472, 473, 475, 477, 504, 505, 521, 522, 523, 524, 564, 565, 588, 589, 602, 604, 605, 606, 648, 653, 655, 662, 669, 672, 677, 678, 683, 686, 692, 698, 704, 706, 716, 719, 728, 729, 736, 739, 744, 745, 751, 751, 766, 771, 772, 773, 826, 832, 864, 868, 882, 884, 904, 905, 911, 914, 914, 922, 932, 936, 947, 950, 990, 990, 1007, 1009, 1042, 1043, 1048, 1052, 1059, 1066, 1066, 1073, 1075, 1080, 1081, 1083, 1122, 1124, 1129, 1132, 1276, 1279, 1292, 1294, 1344, 1348, 1351, 1351, 1355, 1359, 1368, 1378, 1380, 1387, 1390, 1395, 1431, 1433, 1438, 1440, 1448, 1450, 1460, 1463], "q = (1, 0, 1/2)": [25, 25, 26, 26, 28, 28, 33, 33, 37, 37, 44, 44, 57, 57, 68, 68, 82, 82, 92, 92, 95, 95, 105, 105, 115, 115, 118, 118, 125, 125, 145, 145, 154, 154, 158, 158, 160, 160, 165, 165, 171, 171, 174, 174, 193, 193, 207, 207, 227, 227, 249, 249, 272, 272, 284, 284, 292, 292, 301, 301, 328, 328, 335, 335, 353, 353, 373, 373, 392, 392, 394, 394, 410, 410, 437, 437, 452, 452, 454, 454, 466, 466, 475, 475, 511, 511, 532, 532, 538, 538, 596, 596, 600, 600, 621, 621, 627, 627, 652, 652, 656, 656, 671, 671, 675, 675, 682, 682, 683, 683, 712, 712, 720, 720, 724, 724, 734, 734, 739, 739, 747, 747, 770, 770, 779, 779, 846, 846, 866, 866, 876, 876, 890, 890, 901, 901, 908, 908, 921, 921, 938, 938, 963, 963, 994, 994, 1057, 1057, 1058, 1058, 1064, 1064, 1077, 1077, 1084, 1084, 1119, 1119, 1130, 1130, 1135, 1135, 1261, 1261, 1264, 1264, 1342, 1342, 1355, 1355, 1361, 1361, 1365, 1365, 1375, 1375, 1385, 1385, 1408, 1408, 1423, 1423, 1462, 1462, 1500, 1500]}, "dispersion_cm-1": {"(ζ, 0, 0)": {"ζ = 0": [0, 0, 0, 23, 26, 28, 29, 30, 32, 36, 38, 42, 50, 54, 56, 60, 67, "…", 1417, 1464, 1471, 1478, 1490], "ζ = 1/2*": [10, 13, 22, 23, 26, 29, 30, 31, 34, 34, 39, 42, 49, 51, 57, "…", 1417, 1464, 1469, 1471, 1502], "ζ = 1": [16, 18, 20, 23, 25, 29, 31, 31, 32, 38, 38, 46, 47, 48, 56, "…", 1417, 1463, 1464, 1472, 1509]}, "(0, ζ, 0)": {"ζ = 0": [0, 0, 0, 23, 26, 28, 29, 32, 32, 34, 42, 42, 50, 54, 58, 65, 67, "…", 1445, 1464, 1469, 1478, 1491], "ζ = 1/2*": [22, 27, 28, 28, 29, 32, 34, 38, 40, 49, 52, 52, 53, 55, 61, "…", 1436, 1448, 1448, 1466, 1467], "ζ = 1": [16, 18, 20, 23, 25, 29, 31, 31, 32, 38, 38, 46, 47, 48, 56, "…", 1417, 1463, 1464, 1472, 1509]}, "(0, 0, ζ)": {"ζ = 0": [0, 0, 0, 23, 26, 29, 29, 30, 32, 36, 42, 50, 51, 54, 56, 58, 67, "…", 1421, 1464, 1478, 1486, 1490], "ζ = 1/4*": [13, 20, 24, 27, 27, 28, 31, 32, 33, 38, 44, 47, 57, 57, 60, "…", 1420, 1466, 1475, 1487, 1490], "ζ = 1/2": [23, 23, 26, 26, 28, 28, 31, 31, 37, 37, 47, 47, 58, 58, 64, 64, 75, 75, 84, 84, 88, 88, 111, 111, 116, 116, 118, 118, 130, 130, "…", 1388, 1388, 1414, 1414, 1418, 1418, 1469, 1469, 1488, 1488]}}, "density_of_states": {"bin_width_cm-1": 100, "percent_of_modes": [12, 12, 7, 7, 7, 6, 9, 8, 4, 6, 7, 3, 2, 7, 4, 0]}, "mean_frequency_cm-1": 617, "mean_frequency_by_element_cm-1": {"Na": 179, "Tl": 39, "B": 899, "O": 571}, "debye_temperature_of_the_mean_frequency_K": 1184, "widest_gap_cm-1": 105, "branch_groups": [{"branches": 66, "range_cm-1": [0, 361], "kinetic_energy_percent": {"O": 53, "Tl": 18, "Na": 18, "B": 11}}, {"branches": 8, "range_cm-1": [368, 414], "kinetic_energy_percent": {"O": 88, "B": 11}}, {"branches": 10, "range_cm-1": [429, 480], "kinetic_energy_percent": {"O": 87, "B": 13}}, {"branches": 38, "range_cm-1": [500, 758], "kinetic_energy_percent": {"O": 60, "B": 40}}, {"branches": 24, "range_cm-1": [764, 1017], "kinetic_energy_percent": {"O": 54, "B": 46}}, {"branches": 16, "range_cm-1": [1035, 1155], "kinetic_energy_percent": {"O": 51, "B": 49}}, {"branches": 4, "range_cm-1": [1260, 1308], "kinetic_energy_percent": {"B": 66, "O": 34}}, {"branches": 20, "range_cm-1": [1331, 1509], "kinetic_energy_percent": {"B": 71, "O": 29}}], "zero_point_energy_meV_per_atom": 114.8, "vibrational_free_energy_meV_per_atom": {"50 K": 114, "100 K": 112, "200 K": 103, "298 K": 89, "600 K": 19, "1000 K": -121}, "vibrational_entropy_J_per_K_mol_atoms": {"50 K": 2.6, "100 K": 5.8, "200 K": 11.4, "298 K": 16.1, "600 K": 28.0, "1000 K": 39.0}, "isochoric_heat_capacity_J_per_K_mol_atoms": {"50 K": 3.3, "100 K": 6.0, "200 K": 10.3, "298 K": 13.7, "600 K": 20.0, "1000 K": 22.8}, "isochoric_specific_heat_at_298_K_J_per_g_K": 0.51, "mean_on_site_force_constant_N_per_m": {"Na": 49, "Tl": 26, "B": 613, "O": 438}, "rms_displacement_along_one_axis_at_298_K_Å": {"Na": 0.135, "Tl": 0.186, "B": 0.106, "O": 0.128}, "rms_displacement_along_one_axis_at_0_K_Å": {"Na": 0.069, "Tl": 0.05, "B": 0.055, "O": 0.062}, "rms_displacement_by_axis_at_298_K_Å": {"Na": {"a": 0.138, "b": 0.134, "c": 0.126}, "Tl": {"a": 0.162, "b": 0.177, "c": 0.206}, "B": {"a": 0.122, "b": 0.091, "c": 0.094}, "O": {"a": 0.147, "b": 0.108, "c": 0.112}}}, "ground_state": {"method": "r²SCAN", "program": "dft", "energy_above_hull_meV_per_atom": 0, "magnetic_order": "none"}, "notes_on_the_results": {"notes": ["The zone's boundary is listed only where a wave doubles the cell. The softest mode there has 42% of its kinetic energy on Tl, 37% on O and 14% on B, and moves the atoms mostly along b.", "The remaining notes are on the crystal's structure and ground state.", "The ground state's band edges weren't searched for again with spin–orbit coupling, so its gap with that may be too wide."]}, "run_times": {"this_property": ["r²SCAN single point, 425 runs: from 15 s (62 atoms, 32 k-points) to 3.0 min (124 atoms, 16 k-points) on 16 vCPUs, summing to 7.7 h.", "r²SCAN DFPT permittivity and Born charges with their ground state (62 atoms, 16 k-points, further k-points of its own for the field's response): 97 s on 16 vCPUs (Intel Xeon).", "phonopy, phonon spectrum and thermal properties from given force constants (62 atoms): 35 s on 4 vCPUs (AMD EPYC).", "phonopy, phonon density of states from given force constants (62 atoms): 12 s on 4 vCPUs (AMD EPYC).", "phonopy, phonon dispersion from given force constants (62 atoms): 3 s on 4 vCPUs (AMD EPYC).", "Together these used 123 vCPU-hours."]}}